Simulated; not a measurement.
{"formula": "Ca2BiMnO6", "space_group": "C2/m", "property": "magnetic ground state among collinear orders", "method": {"name": "r²SCAN+U (U = 1.7 eV on Mn)", "program": "dft", "known_error": "On oxides and halides with a U in our tests, it told rightly whether a magnet has a net moment or is an antiferromagnet in 158 of 184, missed measured ordered moments by 0.3 μB on average, and gave an order to 10 of 11 that really have none. Its competing phases and elements may have used any of our builds. Put on one zero, their energies agreed within 0.13 meV per atom in nine of ten, but about one magnetic run in fifty ended in another state."}, "notes": ["The moments are spins alone, and a site's is that within a sphere whose radius is about 0.4 of its atom's shortest bond.", "The values with spin–orbit coupling rest on a further run, with no atom moved and the spins started along c. All the others leave it out.", "In our tests on oxides, the gap in r²SCAN with a U missed measured ones by 0.5 eV on average, and was about as often too wide as too narrow."], "caution": "Some of these results are doubtful; see the notes after them.", "structure": {"cell": {"a": 9.705, "b": 5.527, "c": 5.527, "beta": 121.73}, "sites": [["Ca", "4i", 0.244, 0, 0.7151], ["Bi", "2a", 0, 0, 0], ["Mn", "2d", 0, 0.5, 0.5], ["O", "4i", 0.2418, 0, 0.1314], ["O", "8j", 0.0644, 0.2594, 0.3277]], "relaxed_in": "r²SCAN+U (U = 1.7 eV on Mn)", "starting_structure": "a calculated one from the Alexandria database"}, "values": {"magnetic_order": "antiferromagnetic", "kind_of_order_is_decided_in_this_method": true, "net_moment_μB_per_formula_unit": 0.0, "site_moments_μB": {"Mn": [3.28, -3.28]}, "with_spin_orbit": {"sizes_of_spin_moments_μB": {"Mn": 3.28}}, "without_it_on_the_same_k_points": {"sizes_of_spin_moments_μB": {"Mn": 3.28}}, "list_of_orders": [{"order": "the ground state's order (spins opposed in none of the Mn–Mn pairs at 5.53 Å and all at 5.59 Å)", "energy_meV_per_magnetic_atom": -22}, {"order": "spins opposed in half of the Mn–Mn pairs at 5.53 Å and none at 5.59 Å", "energy_meV_per_magnetic_atom": -16.3}, {"order": "spins opposed in all of the Mn–Mn pairs at 5.53 Å and half at 5.59 Å", "energy_meV_per_magnetic_atom": -15.0}, {"order": "spins opposed in half of the Mn–Mn pairs at 5.53 Å and half at 5.59 Å", "energy_meV_per_magnetic_atom": -13.8}, {"order": "parallel spins", "energy_meV_per_magnetic_atom": 0}]}, "ground_state": {"method": "r²SCAN+U", "program": "dft", "energy_above_hull_meV_per_atom": 80}, "notes_on_the_results": {"notes": ["By their coarse meshes of k-points, the list's energies can be several meV off.", "Another structure of this formula, one from OQMD in space group Cmc2_1, lies 36 meV per atom below the crystal.", "Spins are parallel out to 5.53 Å, and opposed in all of the Mn–Mn pairs at 5.58 Å and in all at 5.79 Å. The spins form alternating (100) layers, 4.1 Å apart.", "This is the lowest state found from six collinear starts. The list's distances and energies, per Mn, are from rougher runs with fewer k-points, on the structure relaxed from parallel spins. With the two compared states relaxed and with the full k-points, this state lies 23 meV per Mn below parallel spins. The list leaves out further states, from −8.3 up.", "The electrons with a U may settle in several states, and this is the lowest that a search found in this cell."]}}